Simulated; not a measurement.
{"film": "amorphous Ga–Zn oxide (Ga:Zn = 1:5)", "defect": "one added H", "method": "Plane-wave PAW DFT in VASP 6.6.1, with the potentials In_d, Ga_d_GW, Zn, O and H, at 450 eV, in a periodic amorphous cell of about 72 metal atoms, made self-consistent at the one k-point (¼, ¼, ¼). Each run begins with a rough one in PBEsol, which in a charged cell gives a BRMIX warning, as it starts from neutral atoms. Every run is a single point at a structure that r²SCAN relaxed in our DFT code, in a cell that a learned potential had quenched. A defect's structure is a minimum from a search about one site. It needn't be the lowest there, nor its charge the stable one. The cell has one defect for about 100 O, and a uniform background cancels any charge. Its O are matched to the perfect film's by the least movement, which also names any vacant site, and a distance from the defect is from the nearest of that site and its H. r²SCAN and LAK are meta-GGAs, and HSE06 is a screened hybrid. A shift is a core electron's binding energy, as XPS sees it, less its element's mean in the perfect cell. An initial-state shift has no hole, and is that of the depth of r²SCAN's 1s level, for the metals too. A shift with the hole comes from the cost in total energy of taking an electron from one atom's O 1s, In 3d, Ga 2p or Zn 2p shell and out of the cell, while the valence electrons relax, without spin, and the atoms and the other core electrons are held. That cost less the 1s level's depth is set against its mean over eight O, or two atoms of that metal, drawn at random from the perfect cell, and the difference is added to the initial-state shift. A defect's cell is aligned with the perfect one on the levels of the half of the atoms that lie furthest from the defect. The atoms described are any hydroxyl's O, the nearest metal to any H on metal and, where electrons are trapped, the nearby metal or pair of metals whose spheres gain most s electrons in r²SCAN. Beside an H, those must also match the metals that hold the electrons in our DFT code. If that leaves no O or no metal, the most changed one is added, which is that within 4 Å whose 1s level the defect moves most, up or down. In, Ga and Zn count as bonded to O within 2.65, 2.35 and 2.5 Å, and to H within 2.45, 2.2 and 2.25, and H to O within 1.3.", "film's_making": "The film is modelled by 7 cubic, periodic and stoichiometric cells of 150 atoms, with no surface and no hydrogen of their own. A learned potential cooled each from a melt, at 30 K/ps from 1,900 to 700 K, at no pressure. Most compositions were cooled more slowly, but those like this one then tend to crystallise. 1 more of this film's cells was dropped for beginning to crystallise. r²SCAN relaxed the cells to zero pressure, though a cube keeps a shear stress of about 1 GPa, and aged them: it put a vacancy (neutral, and +2) or a proton at each O, or a hydride beside each metal atom, relaxed, undid that and relaxed again, and kept any form that was over 0.04 eV lower with no O–O or metal–metal bond. A wider search can still find lower ones. A sputtered or ALD film isn't made so, and its structure may differ.", "known_errors": "An initial-state shift can have the wrong sign beside a defect: in our first 450 or so defects, r²SCAN's hole added 0.4 to 1.0 eV at a hydroxyl, and took 0.3 to 1.0 eV from a metal with trapped electrons, 0.2 ± 0.1 from a hydride's metal and 0.1 ± 0.2 from an O beside a vacancy. Beside a charged defect that was alone, with no free carriers, the shifts would be roughly 0.2 eV higher for each positive charge and lower for each negative one, which can be 100% of them, and that isn't added. The few drawn atoms leave the zero of the shifts with a hole unsure by about 0.04 eV, or 8% of a shift of 0.5 eV. In five defects' cells, a cutoff of 600 eV or four k-points moved r²SCAN's shifts by at most 0.01 eV, or 2% of their mean size. Between gases, such shifts were within about 5% of those of PySCF with all electrons, though each metal had only two or three gases. No larger cell was tried, and no second code has repeated a film.", "lab_check": "Against hydroxyls' measured O 1s shifts in eight crystalline hydroxides and oxyhydroxides, r²SCAN's were 14% (0.16 eV) off on average, mostly too small, which passes our bar of 25%. LAK's and HSE06's were 12% off. In amorphous InGaZnO₄, ZnGa₂O₄ and ZnAl₂O₄, seven separations of O 1s from a metal's line, less the same in that metal's own oxide, were 92% (0.23 eV) off in r²SCAN, which misses that bar, though the sources themselves scatter by 0.1 to 0.3 eV. The shifts of metal–metal bonds in GaSe and InSe had the right sign and were 33% too small, but are too few for a test. No shift at a vacancy or a hydride was checked.", "series": "XPS shifts: added H atoms in amorphous Ga–Zn oxide (Ga:Zn = 1:5)", "cell": {"name": "cell 6, site 91", "atoms_with_no_defect": "Ga12 Zn60 O78", "side_Å": 12.24, "film's_density_g/cm³": 5.27}, "charge": "−1", "hydrogen_is": "a hydroxyl", "atoms_within_4_Å_of_the_defect_or_described_below,_by_their_numbers_in_this_cell,_xyz_in_Å": "H 150: 0.00 0.00 0.00; O 91: -0.22 -0.66 -0.70; O 109: -0.08 1.42 1.24; Zn 41: -1.70 -1.85 -0.18; Zn 49: -0.80 0.08 2.44; Zn 36: 0.34 0.51 -2.66; Zn 44: 1.04 -2.13 -1.41; Zn 65: 1.14 2.68 0.24; O 111: 1.07 -0.64 2.67; Zn 29: -1.83 2.27 0.93; O 135: -1.97 -1.44 1.85; O 78: -2.99 0.77 0.47; O 92: 2.45 -2.04 0.22; O 112: -1.46 1.42 -2.49; O 144: 2.46 1.90 -0.90; Zn 37: -2.88 0.49 -1.51; Ga 7: 1.65 -2.21 1.86; O 115: 1.73 -0.89 -2.70; Zn 67: 1.81 1.40 2.52; O 132: -2.64 -1.54 -2.00; O 148: 0.04 3.83 -0.83; Zn 60: 3.82 -0.71 0.67; Ga 6: -1.26 3.21 -1.96; O 87: 0.44 -3.57 1.71; Zn 19: 0.07 -4.11 -0.34", "about_this_form": ["Its H is bonded as at charge +1, and metals nearby trap the two further electrons. Except in Ga-rich films with no In, such forms nearly always lie over their site's form at +1 in HSE06, even with the Fermi level at the conduction edge.", "The film doesn't go back once this defect is undone, so its changes include a lasting rearrangement."], "atoms": [{"line": "O 1s of atom 91", "is": "a hydroxyl's O", "neighbours_(and_how_many_O_each_metal_has)": "Zn at 1.97 Å (4 O), Zn at 2.06 Å (3 O), Zn at 2.36 Å (5 O); H at 0.984 Å", "from_the_defect_Å": 0.98, "in_the_perfect_film": "Zn at 1.88 Å (4 O), Zn at 1.90 Å (4 O), Ga at 1.98 Å (5 O)", "moved_from_there_Å": 1.25, "initial-state_shift_in_r²SCAN_eV": 0.35, "of_which_the_change_from_the_perfect_film_eV": 0.9, "shift_with_the_hole_eV": {"r²SCAN": 0.89, "LAK": 1.02, "HSE06": 0.88}}, {"line": "Zn 2p of atom 19", "is": "a metal with a share of the trapped electrons", "neighbours": "O at 1.94, 2.07 and 2.16 Å; nearest metal Zn at 2.45 Å", "from_the_defect_Å": 4.13, "in_the_perfect_film": "O at 1.95, 1.95, 1.99 and 2.07 Å; nearest metal Zn at 2.82 Å", "moved_from_there_Å": 0.29, "s_electrons_gained_in_r²SCAN": 0.07, "initial-state_shift_in_r²SCAN_eV": 0.76, "of_which_the_change_from_the_perfect_film_eV": 0.85, "shift_with_the_hole_eV": {"r²SCAN": 0.12, "LAK": 0.12, "HSE06": 0.05}}, {"line": "Zn 2p of atom 44", "is": "a metal with a share of the trapped electrons", "neighbours": "O at 1.92, 2.06 and 2.15 Å; nearest metal Zn at 2.45 Å", "from_the_defect_Å": 2.76, "in_the_perfect_film": "O at 1.87, 1.88, 2.01 and 2.14 Å; nearest metal Zn at 2.76 Å", "moved_from_there_Å": 0.48, "s_electrons_gained_in_r²SCAN": 0.06, "initial-state_shift_in_r²SCAN_eV": 0.95, "of_which_the_change_from_the_perfect_film_eV": 0.91, "shift_with_the_hole_eV": {"r²SCAN": 0.22, "LAK": 0.21, "HSE06": 0.15}}], "other_atoms_within_4_Å": {"columns": "the atom (and its neighbours), its distance from the defect in Å, its initial-state shift in r²SCAN, and the change in that from the perfect film, in eV", "rows": ["O 109 (Zn4, was Zn5) 1.88 -0.33 0.16", "Zn 41 (4 O) 2.52 0.37 0.24", "Zn 49 (4 O) 2.57 0.02 0.33", "Zn 36 (5 O, was 4 O) 2.74 -0.33 -0.35", "Zn 65 (4 O) 2.92 -0.46 -0.16", "O 111 (GaZn3) 2.94 0.16 0.33", "Zn 29 (4 O) 3.06 0.09 0.05", "O 135 (Zn4, was Zn5) 3.06 0.33 0.15", "O 78 (Zn4) 3.12 -0.31 -0.02", "O 92 (GaZn3) 3.20 0.82 0.70", "O 112 (GaZn3) 3.21 0.30 -0.19", "O 144 (GaZn2) 3.23 -0.27 -0.16", "Zn 37 (4 O) 3.29 0.04 -0.03", "Ga 7 (4 O, was 5 O) 3.33 0.61 0.53", "O 115 (Zn4) 3.33 -0.27 -0.43", "Zn 67 (5 O) 3.40 0.12 0.07", "O 132 (GaZn3) 3.66 0.38 -0.19", "O 148 (GaZn3) 3.92 -0.28 -0.19", "Zn 60 (4 O) 3.95 0.06 0.28", "Ga 6 (4 O) 3.97 -0.16 -0.08", "O 87 (GaZn3) 3.99 0.45 0.28"]}, "initial-state_shifts_in_r²SCAN_of_the_cell's_77_O_other_than_a_hydroxyl's": {"mean_change_from_the_perfect_film_of_the_11_within_4_Å_eV": 0.04, "greatest_eV": {"here": 0.92, "at_the_same_sites_in_the_perfect_film": 0.97}, "number_over_+0.8_eV": {"here": 2, "at_the_same_sites_in_the_perfect_film": 1}}, "rough_addition_to_the_shifts_beside_the_defect_if_it_were_alone,_with_no_background_or_free_carriers,_as_a_point_charge_in_the_film's_calculated_static_permittivity_eV": -0.25, "mean_seconds_for_one_hole_on_16_vCPUs,_with_the_last_two_starting_from_r²SCAN's_orbitals": {"the start in PBEsol": 202, "r²SCAN": 219, "LAK": 352, "HSE06": 2359}, "run_times": ["r²SCAN ground state, with core levels and field gradients, in VASP, 2 runs (150 to 151 atoms): 421 to 452 s each on 16 vCPUs (AMD EPYC).", "single points with a core hole in r²SCAN, then LAK, then HSE06, in VASP, 3 runs (151 atoms): 2,418 to 3,911 s each on 16 vCPUs (AMD EPYC, Intel Xeon).", "LAK ground state, with core levels and field gradients, in VASP (151 atoms): 505 s on 16 vCPUs (AMD EPYC).", "HSE06 ground state, with core levels and field gradients, in VASP (151 atoms): 1,774 s on 16 vCPUs (AMD EPYC)."]}